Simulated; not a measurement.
{"material": "amorphous Hf₅₄Zr₄₆ oxynitride with 50% N", "nominal_atomic_percent": {"Hf": 20.77, "N": 30.77, "O": 30.77, "Zr": 17.69}, "how_its_cells_were_made": "The learned potential PET-MAD-S 1.6 cooled 6 melts of about 100 atoms (starting temperature 4400 to 4500 K) at 97 to 290 K/ps, with its pressure corrected to DFT's, to 45% of their starting temperature, and then to 300 K in a few ps. VASP, in r²SCAN+rVV10 without spin, then relaxed each glass's atoms and volume at 0 K. Springs kept the hot anions from pairing. So fast a quench leaves more disorder than a real glass has, and the composition may really crystallise or unmix.", "cell": "Number 3 of 6. One cell's values scatter about the glass's.", "atoms_in_the_cell": {"Hf": 20, "N": 30, "O": 29, "Zr": 17}, "structure": {"method": "A learned potential's quench, last relaxed in r²SCAN+rVV10 by our DFT code.", "cubic_cell_side_angstrom": 10.699, "positions_angstrom": {"Hf": [[4.99, 4.66, 2.57], [0.39, 9.92, 4.02], [8.26, 1.12, 9.64], [8.37, 5.27, 7.28], [2.8, 7.97, 5.83], [3.25, 5.33, 7.49], [8.51, 1.95, 2.42], [1.2, 10.01, 7.93], [0.2, 9.15, 0.33], [6.21, 2.82, 7.63], [10.66, 4.51, 2.48], [7.93, 7.02, 1.61], [3.08, 10.36, 2.22], [3.13, 8.16, 9.8], [0.46, 6.71, 8.6], [5.77, 2.24, 0.7], [5.84, 1.71, 4.02], [0.64, 4.79, 5.64], [8.92, 10.09, 7.02], [3.47, 0.83, 9.6]], "N": [[7.81, 2.46, 0.41], [2.52, 0.97, 7.68], [1.22, 3.94, 3.93], [5.64, 1.55, 9.34], [1.57, 5.36, 1.49], [1.72, 10.31, 9.98], [1.43, 4.91, 8.72], [4.43, 9.43, 6.47], [6.64, 0.62, 2.17], [7.39, 3.69, 6.0], [1.31, 7.47, 10.63], [1.18, 9.42, 2.1], [3.94, 8.62, 1.27], [10.2, 6.33, 6.74], [7.26, 8.96, 7.46], [9.43, 9.45, 5.2], [6.45, 6.1, 2.86], [4.28, 0.73, 0.87], [2.05, 8.0, 7.93], [7.71, 6.38, 5.54], [4.55, 9.68, 9.35], [10.2, 2.91, 1.35], [9.19, 3.17, 3.95], [4.74, 4.13, 0.57], [6.61, 3.26, 2.85], [7.48, 3.98, 8.9], [7.78, 1.07, 7.58], [3.83, 6.23, 9.49], [7.58, 0.88, 4.68], [4.78, 4.17, 8.02]], "O": [[9.82, 5.6, 4.02], [10.11, 2.52, 9.4], [2.16, 3.61, 6.55], [8.89, 8.03, 3.05], [10.52, 0.75, 7.28], [3.34, 8.72, 3.84], [1.51, 0.87, 4.47], [4.43, 6.7, 6.39], [2.15, 6.06, 5.83], [7.34, 9.96, 9.89], [3.73, 6.27, 2.93], [9.1, 8.14, 0.28], [2.0, 1.5, 1.88], [6.85, 6.48, 8.04], [10.17, 3.54, 6.82], [6.75, 6.94, 10.56], [6.29, 8.66, 4.46], [5.17, 1.42, 6.29], [4.02, 0.7, 3.8], [9.24, 6.04, 9.21], [1.64, 9.66, 5.91], [9.58, 0.19, 2.86], [0.89, 7.78, 4.13], [9.98, 8.95, 8.45], [8.91, 5.27, 1.38], [4.22, 3.33, 3.91], [6.67, 8.69, 1.89], [2.14, 2.59, 9.95], [9.8, 0.26, 10.7]], "Zr": [[9.51, 7.35, 5.02], [5.12, 7.81, 2.99], [5.81, 10.44, 7.81], [8.81, 2.22, 5.73], [2.57, 4.79, 10.54], [5.69, 5.27, 9.56], [9.01, 4.04, 10.37], [6.2, 7.62, 6.27], [2.4, 2.46, 3.6], [3.4, 0.34, 5.86], [0.61, 1.61, 0.36], [7.78, 9.86, 3.45], [7.76, 4.7, 4.13], [1.09, 2.66, 7.96], [5.66, 9.87, 0.5], [7.99, 7.92, 9.25], [2.04, 7.35, 2.31]]}}, "density": {"method": "The volume that VASP's r²SCAN+rVV10 gave after the learned potential's quench.", "known_error": "It was 4% from the measured density (root mean square) in 45 oxide glasses and dense films.", "g_per_cm3": 8.14}, "thermal_conductivity": {"method": "Calculated by the harmonic theory of Allen and Feldman, in r²SCAN+rVV10 without spin, by our plane-wave PAW DFT code. That relaxed the cell's atoms again at its volume, to 0.003 eV/Å, and found its force constants by perturbation theory, at 500 eV and Γ. They were interpolated to 4×4×4 wavevectors, with the long-ranged forces of the Born charges. A mode's diffusivity sums its couplings to the others by the heat flux, and we gave that sum's delta function a Gaussian's standard deviation of 1.2 meV, which is four spacings of the lower half of the modes. The modes have Bose–Einstein statistics, and the structure is frozen at every temperature. Anharmonicity, the long free paths of sound waves, any electrons' heat and a film's interfaces are left out.", "known_error": "It usually reads low, and it failed its check on films. For about 55 bulk oxide glasses at room temperature, it gave a median 0.8 of the measured value, and 0.65 to 1.1 for eight in ten. About a quarter of those were measured as diffusivities, which we multiplied by our own heat capacities. For 19 oxide and nitride films the median was 0.8 too, but that range was 0.5 to 1.6, and it predicted the changes between one laboratory's films no better than assuming none. In–Zn and In–Ga–Zn oxides read 0.45 to 0.75, and no oxide of Hf or Zr could be checked. Other temperatures are nearly unchecked, and the cold values can be much lower still, as Si₃N₄'s was at 100 K.", "at_300_k_w_per_m_k": 0.86, "along_x_y_and_z_at_300_k_w_per_m_k": [0.837, 0.926, 0.815], "by_temperature_w_per_m_k": {"100 K": 0.422, "150 K": 0.585, "200 K": 0.707, "250 K": 0.796, "300 K": 0.86, "400 K": 0.939, "500 K": 0.983, "600 K": 1.01}}, "dielectric_response": {"method": "Perturbation theory in r²SCAN+rVV10 by our DFT code, on a shifted 2×2×2 mesh, with the ions' part from the harmonic modes at Γ. One soft mode can dominate that part in a cell.", "known_error": "These weren't themselves checked against measurements. In 356 oxide cells both constants were a median 2% above those of a method in VASP, whose static constant erred by about 25% against measured oxides. That one was 1.6 to 1.8 times too high for five of nine films with much La or Zr, and only 0.4 to 0.6 of the four highest measured constants, those of Nb₂O₅, SrTa₂O₆, LaLuO₃ and a bismuth borate.", "electronic_dielectric_constant": 6.48, "static_dielectric_constant": 30.1, "mean_born_charges_e": {"Hf": 4.94, "N": -3.42, "O": -2.81, "Zr": 5.02}}, "notes_on_the_results": {"remarks": ["1 of the 6 melts showed Bragg peaks at first, and ended amorphous only when cooled again, faster."]}, "run_times": ["r²SCAN+rVV10 relaxation, perturbation theory with a field and Allen–Feldman sums in our DFT code (96 atoms): 723 s on 16 vCPUs (AMD EPYC)."]}